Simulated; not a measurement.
{"property": "hyperfine couplings of a paramagnetic defect, as ESR and ENDOR would see them", "host": "bixbyite In₂O₃", "formula": "In2O3", "defect": "vanadium (V, which isn't a vacancy) on a site of In", "symbol": "V_In", "charge": 1, "spin_S": "1/2", "lies_on": "site 2 of In's 2 kinds (6 O at a mean 2.19 Å in the crystal)", "method": "Every coupling is calculated by DFT, and not measured, in the plane-wave PAW program VASP 6.6.1 (a patched build), with the tensors as in Szász, Hornos, Marsman and Gali (Phys. Rev. B 88, 075202). Each is under its method's name: the screened hybrid HSE06; DD-PBE0, an unscreened hybrid with a share of 1/ε∞ = 0.232 of exact exchange (with ε∞ from r²SCAN in our DFT code); the meta-GGA r²SCAN; or the GGA PBEsol. With less exact exchange a trapped carrier tends to spread further. The cell has 160 sites, on r²SCAN's lattice from our DFT code, with one mean-value k-point, a cutoff of 400 eV and the PAW files In_d, O and V_pv. The starting structure and the spin came from an earlier search over sites, shapes and spins, in r²SCAN and HSE06 in our DFT code. HSE06 relaxed it at that spin, aiming at forces under 0.05 eV/Å. Each method was then made self-consistent at that one structure and spin, from HSE06's orbitals. To show the one k-point's error, which is probably smaller in the hybrids, PBEsol was also run on a 2×2×2 Monkhorst–Pack mesh. The contact term includes VASP's perturbative term for the core's polarisation at O and V, which VASP finds with a GGA's potential in every method. It leaves out the frozen core's polarisation at In. The calculation is scalar-relativistic, with no spin–orbit coupling, and so has no g shift and no orbital term. It has no vibrations either. Nuclear spins, moments and abundances are from EasySpin's table, after Stone (IAEA INDC(NDS)-0658 and 0650). For V the quadrupole moment is from Stone's later table (INDC(NDS)-0833).", "lab_check": "For transition-metal guests' own nuclei, the method missed its check against 28 measured couplings: HSE06's median error in a coupling's size was 39%, with 8 within 30%. DD-PBE0's was 39%, r²SCAN's 51% and PBEsol's 48%. Even the 16 d³ and d⁵ ions of V to Fe, which have little orbital moment, were all too small in size in HSE06, by 30 to 57%. The 5 d⁷ and d⁸ ions of Co, Ni and Cu, whose orbital term is left out, were all too large, by 15 to 216%. For nuclei other than transition-metal guests' own, the method passed its check against 73 measured couplings of 45 centres: HSE06's median error in a coupling's size was 7%, with 65 within 30%. DD-PBE0's was 7%, r²SCAN's 10% and PBEsol's 19%. HSE06's median error in 16 measured quadrupole couplings' sizes was 8%, and 58 of 71 centres had the point group of their source's model. Signs weren't checked, and many of the measured values were read from abstracts or from others' tables. Another 8 measured centres have no finished calculation.", "known_error": "In tests in HSE06 on a few centres, the largest coupling of the atom with the most spin changed by up to 7% in a cell twice as large (5 centres, in SiC, AlN, Si₃N₄ and HfO₂), by up to 3% with a higher cutoff and finer grids (9 centres), and by under 1% when relaxed further (10). In the first two of those tests, weaker couplings changed by up to 11% and 6%. All of those were at the Γ point. For five more centres in smaller cells of InGaZnO₄, In₂O₃ and ZnO, three of them at a mean-value point, the higher cutoff and finer grids changed none by over 4%. In narrower gaps the spin reaches further, and the errors are larger: for Se⁺ in Si, in PBEsol, 512 sites on a mesh changed the nearest Si's coupling by about 20%, and a weaker one by over a factor of two. Each PAW file was tested on a few small radicals or free ions, against all-electron X2C in PySCF in the same functional, with the coupling's operator by our own code. Each isotope below has VASP's error in a for the worst test with s-like spin, and for the worst with pure p or d spin, whose a comes from polarisation alone, where there was such a test. Those errors are percentages of the all-electron HSE06 value, and a positive one lies on the side away from zero. With p or d spin, much of r²SCAN's and PBEsol's difference from HSE06 in a is this error in the core's treatment, so b and the atoms' spins compare the functionals more fairly. The field gradients weren't tested in that way. Quadrupole couplings of B, Zn, Ga, Ge and In may be somewhat off. Searching 47 defects again, with three times the random moves, found a state that was over 0.1 eV lower at 5 of their 154 stable charges (3%), all in oxides.", "definitions": "Couplings are for H = S·A·I, with the state's whole spin S, and include the sign of the isotope's magnetic moment. The isotropic part a is the contact term. The axial part b is half of the dipolar principal value of largest size, so an axial tensor has a + 2b along its axis and a − b across it. At g = 2, 28.0 MHz splits a line by 1 mT. Vzz is the electric field gradient's principal value of largest size, and η is |Vxx − Vyy|/|Vzz|. In the methods other than HSE06, b and Vzz are from the principal values whose axes lie nearest to HSE06's. An atom's spin is the net spin, in electrons, of all the space that is nearer to it than to any other atom, so a vacancy's is shared among its neighbours. The parts by angular momentum are those within its PAW sphere, which misses much of a diffuse orbital and can take in some of a neighbour's. Places are in Å from the defect's middle. They and the axes are in the Cartesian frame of the primitive cell below. A small v is a vacancy.", "notes": ["In PBEsol on the mesh a level is partly filled, or a filled one lies above an empty one, so there the state isn't a gapped ground state at this spin.", "Spin lies in the d shell of V. Except in high-spin d⁵ and octahedral d³, the missing orbital term can change its couplings by up to a factor of three, or even their sign."], "structure_in_HSE06": {"in_words": "One V lies on a 6-fold site of In, with 6 O at 1.88 to 2.19 Å.", "atoms_as_element_x_y_z_spin": ["V 0.00 0.00 0.00 1.00", "O 1.35 -0.60 -1.17 -0.03", "O -1.35 -0.60 1.17 -0.03", "O -1.03 1.36 -0.89 0.01", "O 1.03 1.36 0.89 0.01", "O 1.16 -1.25 1.37 0.00", "O -1.16 -1.25 -1.36 0.00"]}, "spin_on_all_atoms_by_element": {"HSE06": {"In": 0.02, "O": -0.02, "V": 1.0}, "DD-PBE0": {"In": 0.02, "O": -0.02, "V": 1.0}, "r²SCAN": {"In": 0.02, "O": -0.03, "V": 1.0}, "PBEsol": {"In": 0.09, "O": 0.08, "V": 0.84}, "PBEsol on the mesh": {"In": 0.12, "O": 0.12, "V": 0.76}}, "isotopes": {"⁵¹V": {"I": "7/2", "γ/2π_MHz/T": 11.213, "Q_barn": -0.052, "natural_abundance_percent": 99.75, "tests_on_radicals": {"with pure d spin": {"all_electron_a_in_HSE06_MHz": -278, "VASP's_error_percent": {"HSE06": 1, "PBEsol": 5}}}}, "¹¹⁵In": {"I": "9/2", "γ/2π_MHz/T": 9.386, "Q_barn": 0.77, "natural_abundance_percent": 95.71, "tests_on_radicals": {"with s-like spin": {"all_electron_a_in_HSE06_MHz": 3007, "VASP's_error_percent": {"HSE06": -3, "r²SCAN": 0, "PBEsol": 1}}, "with pure p spin": {"all_electron_a_in_HSE06_MHz": -489, "VASP's_error_percent": {"HSE06": -3, "r²SCAN": 2, "PBEsol": -2}}, "VASP's_error_in_b_in_HSE06_percent": 0}}, "¹⁷O": {"I": "5/2", "γ/2π_MHz/T": -5.774, "Q_barn": -0.0256, "natural_abundance_percent": 0.038, "tests_on_radicals": {"with s-like spin": {"all_electron_a_in_HSE06_MHz": -275, "VASP's_error_percent": {"HSE06": 3, "r²SCAN": 15, "PBEsol": 6}}, "with pure p spin": {"all_electron_a_in_HSE06_MHz": -58.8, "VASP's_error_percent": {"HSE06": 5, "r²SCAN": 69, "PBEsol": 19}}, "VASP's_error_in_b_in_HSE06_percent": 2}}}, "about_the_shells": "No symmetry was imposed on the runs. The approximate point group has those of the crystal's operations that keep the nearby atoms within 0.07 Å (0.2 Å in a flexible network, if its bonds match), and the main spins and their couplings within 15%, in HSE06 or on a mesh if one was run. Spins and tensors are averaged over it, since the supercell and its k-point often have less symmetry than the defect. Where they split like nuclei by more than that, the group found is too low. A shell is the nuclei of one element that lie about as far from the defect's middle and whose principal values match within about 5% of the largest, by symmetry or by chance. Its values are their mean, and its place, neighbours and axis are those of one of them. Only the defect's own atoms, those with the most spin and the most strongly coupled are given, and none that lies nearly as close to the defect's image in the next cell. The values are for one frozen structure, whose spin can be gathered on fewer atoms than ESR finds. A real centre that hops or tunnels between like distortions shows their average, and one on another of the host's sites may differ.", "approximate_point_group": "C2", "shells": [{"nucleus": "⁵¹V", "count": 1, "role": "the defect's own and the one with the most spin in HSE06", "place_Å": "0.00 0.00 0.00", "neighbours": "6 O at 1.88 to 2.19 Å", "spin_on_each_atom": {"HSE06": 1.005, "DD-PBE0": 1.001, "r²SCAN": 1.0, "PBEsol": 0.838, "PBEsol on the mesh": 0.756}, "spin_in_its_sphere_in_HSE06": {"s": 0.007, "p": 0.008, "d": 0.983}, "isotropic_a_MHz": {"HSE06": -127, "DD-PBE0": -127, "PBEsol": -91.6, "PBEsol on the mesh": -78.6}, "core's_part_of_a_in_HSE06_MHz": -256, "axial_b_MHz": {"HSE06": -108, "DD-PBE0": -108, "r²SCAN": -98.5, "PBEsol": -82.9, "PBEsol on the mesh": -74.6}, "principal_values_in_HSE06_MHz": [-343, -63.0, 25.6], "axis_of_b_in_HSE06": "0.84 0.00 -0.55", "quadrupole_coupling_eQVzz/h_MHz": {"HSE06": -6.41, "DD-PBE0": -6.28, "r²SCAN": -5.08, "PBEsol": -3.48, "PBEsol on the mesh": -2.6}, "η_in_HSE06": 0.72}, {"nucleus": "¹¹⁵In", "count": 2, "place_Å": "-2.52 0.27 -2.18", "from_the_nearest_atom_with_the_most_spin_Å": 3.35, "neighbours": "6 O at 2.13 to 2.26 Å", "spin_on_each_atom": {"HSE06": 0.005, "DD-PBE0": 0.005, "r²SCAN": 0.006, "PBEsol": 0.01, "PBEsol on the mesh": 0.008}, "spin_in_its_sphere_in_HSE06": {"s": 0.004, "p": 0.002}, "isotropic_a_MHz": {"HSE06": 101, "DD-PBE0": 104, "r²SCAN": 155, "PBEsol": 260, "PBEsol on the mesh": 205}, "axial_b_MHz": {"HSE06": 2.76, "DD-PBE0": 2.8, "r²SCAN": 2.85, "PBEsol": 2.98, "PBEsol on the mesh": 2.58}, "principal_values_in_HSE06_MHz": [106, 98.2, 98.2], "axis_of_b_in_HSE06": "0.81 0.09 0.58", "quadrupole_coupling_eQVzz/h_MHz": {"HSE06": 94.9, "DD-PBE0": 94.7, "r²SCAN": 90.5, "PBEsol": 93.2, "PBEsol on the mesh": 92.8}, "η_in_HSE06": 0.94}, {"nucleus": "¹¹⁵In", "count": 2, "place_Å": "2.52 -2.24 0.03", "from_the_nearest_atom_with_the_most_spin_Å": 3.37, "neighbours": "6 O at 2.15 to 2.35 Å", "spin_on_each_atom": {"HSE06": 0.002, "DD-PBE0": 0.002, "r²SCAN": 0.002, "PBEsol": 0.003, "PBEsol on the mesh": 0.004}, "spin_in_its_sphere_in_HSE06": {"s": 0.001}, "isotropic_a_MHz": {"HSE06": 40.1, "DD-PBE0": 41.0, "r²SCAN": 60.2, "PBEsol": 78.4, "PBEsol on the mesh": 99.7}, "axial_b_MHz": {"HSE06": 0.81, "DD-PBE0": 0.81, "r²SCAN": 0.8, "PBEsol": 0.62, "PBEsol on the mesh": 0.63}, "principal_values_in_HSE06_MHz": [41.7, 39.4, 39.2], "axis_of_b_in_HSE06": "0.80 -0.58 -0.14", "quadrupole_coupling_eQVzz/h_MHz": {"HSE06": 213, "DD-PBE0": 213, "r²SCAN": 202, "PBEsol": 206, "PBEsol on the mesh": 206}, "η_in_HSE06": 0.37}, {"nucleus": "¹¹⁵In", "count": 2, "place_Å": "0.30 -2.24 -2.53", "from_the_nearest_atom_with_the_most_spin_Å": 3.39, "neighbours": "6 O at 2.11 to 2.38 Å", "spin_on_each_atom": {"HSE06": 0.001, "DD-PBE0": 0.001, "r²SCAN": 0.001, "PBEsol": 0.002, "PBEsol on the mesh": 0.003}, "spin_in_its_sphere_in_HSE06": {"s": 0.001}, "isotropic_a_MHz": {"HSE06": 23.5, "DD-PBE0": 23.6, "r²SCAN": 30.1, "PBEsol": 47.2, "PBEsol on the mesh": 70.1}, "axial_b_MHz": {"HSE06": 0.54, "DD-PBE0": 0.54, "r²SCAN": 0.49, "PBEsol": 0.41, "PBEsol on the mesh": 0.4}, "principal_values_in_HSE06_MHz": [24.6, 23.1, 22.9], "axis_of_b_in_HSE06": "-0.25 0.58 0.78", "quadrupole_coupling_eQVzz/h_MHz": {"HSE06": -109, "DD-PBE0": -109, "r²SCAN": -104, "PBEsol": -105, "PBEsol on the mesh": -105}, "η_in_HSE06": 0.48}, {"nucleus": "¹¹⁵In", "count": 2, "place_Å": "2.51 0.33 -2.87", "from_the_nearest_atom_with_the_most_spin_Å": 3.83, "neighbours": "6 O at 2.11 to 2.26 Å", "spin_on_each_atom": {"HSE06": 0.001, "DD-PBE0": 0.001, "r²SCAN": 0.001, "PBEsol": 0.002, "PBEsol on the mesh": 0.003}, "spin_in_its_sphere_in_HSE06": {"s": 0.001}, "isotropic_a_MHz": {"HSE06": 17.9, "DD-PBE0": 18.1, "r²SCAN": 28.7, "PBEsol": 70.8, "PBEsol on the mesh": 72.3}, "axial_b_MHz": {"HSE06": 0.55, "DD-PBE0": 0.56, "r²SCAN": 0.63, "PBEsol": 0.64, "PBEsol on the mesh": 0.49}, "principal_values_in_HSE06_MHz": [19.0, 17.6, 17.1], "axis_of_b_in_HSE06": "0.73 -0.14 -0.67", "quadrupole_coupling_eQVzz/h_MHz": {"HSE06": -153, "DD-PBE0": -153, "r²SCAN": -146, "PBEsol": -148, "PBEsol on the mesh": -149}, "η_in_HSE06": 0.27}, {"nucleus": "¹¹⁵In", "count": 2, "caution": "Some of these results are doubtful; see the notes after them.", "place_Å": "2.53 2.81 -0.02", "from_the_nearest_atom_with_the_most_spin_Å": 3.78, "neighbours": "6 O at 2.17 to 2.27 Å", "spin_on_each_atom": {"HSE06": 0.0, "DD-PBE0": 0.001, "r²SCAN": 0.001, "PBEsol": 0.001, "PBEsol on the mesh": 0.002}, "isotropic_a_MHz": {"HSE06": 7.88, "DD-PBE0": 7.97, "r²SCAN": 10.7, "PBEsol": 9.96, "PBEsol on the mesh": 49.2}, "axial_b_MHz": {"HSE06": 0.5, "DD-PBE0": 0.51, "r²SCAN": 0.6, "PBEsol": 0.48, "PBEsol on the mesh": 0.45}, "principal_values_in_HSE06_MHz": [8.87, 7.48, 7.27], "axis_of_b_in_HSE06": "0.87 0.50 0.05", "quadrupole_coupling_eQVzz/h_MHz": {"HSE06": 162, "DD-PBE0": 161, "r²SCAN": 152, "PBEsol": 157, "PBEsol on the mesh": 158}, "η_in_HSE06": 0.48, "notes_on_the_results": {"caution": ["Between the one k-point and the mesh, PBEsol differs by over a third in this shell's largest hyperfine coupling, so every method is rough there."]}}, {"nucleus": "¹⁷O", "count": 2, "place_Å": "1.35 -0.60 -1.17", "from_the_nearest_atom_with_the_most_spin_Å": 1.88, "neighbours": "1 V at 1.88 Å and 3 In at 2.26 to 2.38 Å", "spin_on_each_atom": {"HSE06": -0.026, "DD-PBE0": -0.025, "r²SCAN": -0.031, "PBEsol": -0.022, "PBEsol on the mesh": -0.02}, "spin_in_its_sphere_in_HSE06": {"s": -0.001, "p": -0.029}, "isotropic_a_MHz": {"HSE06": 5.2, "DD-PBE0": 4.95, "r²SCAN": 6.19, "PBEsol": 1.14, "PBEsol on the mesh": -1.11}, "core's_part_of_a_in_HSE06_MHz": -4.73, "axial_b_MHz": {"HSE06": -2.41, "DD-PBE0": -2.38, "r²SCAN": -2.62, "PBEsol": -1.69, "PBEsol on the mesh": -1.66}, "principal_values_in_HSE06_MHz": [7.75, 7.47, 0.39], "axis_of_b_in_HSE06": "0.04 0.97 -0.23", "quadrupole_coupling_eQVzz/h_MHz": {"HSE06": -2.41, "DD-PBE0": -2.38, "r²SCAN": -2.23, "PBEsol": -2.07, "PBEsol on the mesh": -2.13}, "η_in_HSE06": 0.79}, {"nucleus": "¹⁷O", "count": 2, "place_Å": "1.03 1.36 0.89", "from_the_nearest_atom_with_the_most_spin_Å": 1.92, "neighbours": "1 V at 1.92 Å and 3 In at 2.26 to 2.31 Å", "spin_on_each_atom": {"HSE06": 0.01, "DD-PBE0": 0.011, "r²SCAN": 0.012, "PBEsol": 0.012, "PBEsol on the mesh": 0.009}, "spin_in_its_sphere_in_HSE06": {"p": -0.002}, "isotropic_a_MHz": {"HSE06": 1.7, "DD-PBE0": 1.58, "r²SCAN": -1.06, "PBEsol": -2.57, "PBEsol on the mesh": -2.54}, "core's_part_of_a_in_HSE06_MHz": -0.12, "axial_b_MHz": {"HSE06": -4.29, "DD-PBE0": -4.27, "r²SCAN": -4.03, "PBEsol": -3.9, "PBEsol on the mesh": -3.21}, "principal_values_in_HSE06_MHz": [7.21, -6.87, 4.77], "axis_of_b_in_HSE06": "0.48 -0.58 0.66", "quadrupole_coupling_eQVzz/h_MHz": {"HSE06": 2.43, "DD-PBE0": 2.41, "r²SCAN": 2.34, "PBEsol": 2.15, "PBEsol on the mesh": 2.08}, "η_in_HSE06": 0.19}], "agreement_between_methods": {"about": "Each is against HSE06. The overlap is 1 − Σ|s − s′|/Σ(|s| + |s′|) over all atoms, and is 1 where their spins are the same. The counts and the mean are over the shells above that have a principal value of 5 MHz or more in HSE06, and the mean is of the changes' sizes, in the principal value whose axis lies nearest to that of HSE06's largest. DD-PBE0 has nearly HSE06's share of exact exchange in this host, so their agreement is little test.", "DD-PBE0": {"overlap_of_the_atoms'_spins": 1.0, "shells_with_the_same_sign_of_a": "8 of 8", "same_strongest_shell": true, "mean_change_in_the_largest_principal_value_percent": 2}, "r²SCAN": {"overlap_of_the_atoms'_spins": 0.98, "shells_with_the_same_sign_of_a": "7 of 8", "same_strongest_shell": true, "mean_change_in_the_largest_principal_value_percent": 33}, "PBEsol": {"overlap_of_the_atoms'_spins": 0.85, "shells_with_the_same_sign_of_a": "7 of 8", "same_strongest_shell": false, "mean_change_in_the_largest_principal_value_percent": 101}}, "host_crystal": {"space_group": "Ia-3", "primitive_cell_Å": ["5.0785 5.0785 5.0785", "5.0785 -5.0785 -5.0785", "-5.0785 5.0785 -5.0785"], "supercell_matrix": [[-1, 1, 0], [-1, -1, -2], [-1, -2, -1]], "nearest_image_Å": 14.4}, "run_times": ["a rough start in PBEsol or PBEsol+U, an HSE06 relaxation, and the couplings in HSE06 and then in the three other methods, and in PBEsol on a mesh, in VASP (160 atoms): 32,055 s on 32 vCPUs (AMD EPYC)."]}